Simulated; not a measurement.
{"formula": "Ba2SiSe2S2", "space_group": "P2_1/m", "property": "electric field gradients and quadrupole couplings", "method": {"name": "r²SCAN+rVV10", "program": "dft", "known_error": "In our tests on 74 crystals, 83 quadrupole couplings of various elements lay typically 10% from the measured ones, and within 25% four times in five, though small ones can be far off."}, "notes": ["The gradients are for atoms at rest. Vzz is the tensor's principal value of largest size. A coupling is the size of eQVzz/h, for the isotope's tabulated quadrupole moment Q (Stone, IAEA, INDC(NDS)-0833, 2021). A site's number counts its element's sites in the structure's order.", "The remaining notes are on the crystal's structure and ground state.", "The gap in r²SCAN+rVV10 is typically 20 to 30% too narrow, by our tests."], "caution": "Some of these results are doubtful; see the notes after them.", "structure": {"cell": {"a": 6.851, "b": 6.801, "c": 9.001, "beta": 108.96}, "sites": [["Ba", "2e", 0.208, 0.25, 0.0418], ["Ba", "2e", 0.2745, 0.25, 0.5724], ["Si", "2e", 0.8013, 0.25, 0.2127], ["Se", "2e", 0.5938, 0.25, 0.3654], ["Se", "2e", 0.6426, 0.25, 0.9467], ["S", "4f", 0.0025, 0.502, 0.7304]], "relaxed_in": "r²SCAN+rVV10", "starting_structure": "a calculated one from the Open Quantum Materials Database"}, "values": {"sites": {"Ba1": {"Vzz_1e21_V_per_m2": -6.45, "asymmetry": 0.04, "isotope": "137Ba", "quadrupole_coupling_size_MHz": 36.8, "highest_NQR_line_MHz": 18.4}, "Ba2": {"Vzz_1e21_V_per_m2": 4.93, "asymmetry": 0.29, "isotope": "137Ba", "quadrupole_coupling_size_MHz": 28.1, "highest_NQR_line_MHz": 14.3}, "Si": {"Vzz_1e21_V_per_m2": -1.1, "asymmetry": 0.97}, "Se1": {"Vzz_1e21_V_per_m2": 25.1, "asymmetry": 0.21}, "Se2": {"Vzz_1e21_V_per_m2": 25.2, "asymmetry": 0.16}, "S": {"Vzz_1e21_V_per_m2": 9.34, "asymmetry": 0.06, "Vzz_axis": "towards a neighbouring Si", "isotope": "33S", "quadrupole_coupling_size_MHz": 15.7, "highest_NQR_line_MHz": 7.84}}}, "ground_state": {"method": "r²SCAN+rVV10", "program": "dft", "energy_above_hull_meV_per_atom": 0, "magnetic_order": "none"}, "notes_on_the_results": {"notes": ["Among the atoms of S, Vzz lies along 2 different directions.", "By Löwdin's projections, S's p orbital along the axis of Vzz holds 1.37 electrons, and the two across it 1.66 each on average. These counts move charge from anions to cations, so they compare only between sites with like neighbours, and to about 0.03 electron. In our tests such counts followed large changes of a gradient, but not always those of about 10%.", "Where the asymmetry is near 1, Vzz's sign and axis say little."]}, "run_times": {"this_property": ["r²SCAN+rVV10 single point with electric field gradients (14 atoms, 96 k-points): 12 s on 16 vCPUs (AMD EPYC).", "r²SCAN+rVV10 single point (14 atoms, 96 k-points): 16 s on 16 vCPUs (AMD EPYC).", "Together these used 7.5 vCPU-minutes."]}}